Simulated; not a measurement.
{"material": "amorphous Al₀.₅Sc₀.₅O₀.₉₁N₀.₃₉ on 4H-SiC", "family": "amorphous insulators on GaN and silicon carbide", "design": {"channel": "4H-SiC", "host": "Al", "guest": "Sc", "share": 0.5, "nitrogen": 0.3}, "what": "one periodic stack of partly crystallised Al₀.₅Sc₀.₅O₀.₉₁N₀.₃₉ and 4H-SiC(0001), with two interfaces", "formula": "Al24Sc24C120H24N22O51Si120", "method": "Quenched from the melt with the learned potential PET-MAD, and partly relaxed in r²SCAN with the channel's inner planes held. The barriers use this stack's line-up, HSE06 edges for the channel, and dielectric-dependent PBE0 edges for the vibrating glass. The channel is two mirrored halves, whose backs are capped with hydrogen and face each other across a gap.", "check_against_measurements": {"summary": "Barriers for holes were compared with 18 photoemission values from three groups, mostly of simple oxides on GaN. A change of insulator within one group's values was 0.63 eV off, against 1.03 eV for predicting no change, but among the metal oxides alone it was hardly better than predicting no change. Barriers for electrons failed the same check (1.6 eV off, no better than no change), and oxynitrides, the interface's own dipole and the other properties are unchecked.", "properties": {"barrier for holes": {"bar": "missed, with an error in a change of 0.63 eV, where 0.5 was allowed and predicting no change gives 1.03", "least_change_taken_as_resolved": "0.65 eV"}}, "failed": {"barrier for electrons": "an error in a change of 1.63 eV, against a bar of 0.50 and 1.60 for predicting no change"}}, "known_limit": "Against 12 measured cases on GaN and SiC, ten of this method's conduction edges were within about 0.8 eV, as often high as low. MgO's was about 3 eV too low, and that of an oxide of Al and Ti 1.5 eV too high. So a change in the barrier for electrons between insulators was no better than predicting none.", "caveats": ["By our own rule, a cell is partly crystallised if its cations' strongest Bragg peak is over half a perfect crystal's. Glassy ones have 0.15 to 0.4 of it, and some lie between.", "The hybrid's gaps of these glasses can miss those of real films by about 2 eV either way. Silica's is 9.9 eV against a measured 8.9 (Afanas'ev and Stesmans, 2000), and MgO's barriers on GaN are 2.3 eV for holes and 0.1 for electrons, against a measured 1.2 and 2.8 (Supardan and colleagues, 2019)."], "against_photoemission": "This very pair wasn't compared. In the check's Al₂O₃ on 4H-SiC, the insulator's conduction edge over the channel's valence edge is 0.82 eV below one group's measured value, and the barrier for holes is 0.71 eV above one group's measured value. In the check's Al₂Hf₂O₇ on 4H-SiC, the insulator's conduction edge over the channel's valence edge is 0.24 eV below one group's measured value, and the barrier for holes is 1.01 eV above one group's measured value. Nitrogen moves the valence edge, and this design may miss by another amount.", "quench_ps": 14.1, "partly_crystallised": true, "strongest_bragg_peak_of_the_cations": 0.54, "barriers_ev": {"electrons": 0.475, "holes": 1.275}, "r2scan_gap_at_one_k_point_ev": 2.466, "largest_force_left_ev_angstrom": 0.08, "structure_from_learned_potential": {"lattice_angstrom": [[9.228, 5.328, 0.0], [-9.228, 5.328, 0.0], [0.0, 0.0, 44.274]], "sites_fractional": [["Si", 0.9984, 0.5028, 0.6186], ["Si", 0.1648, 0.8352, 0.6189], ["Si", 0.9998, 0.0047, 0.6186], ["Si", 0.1641, 0.3388, 0.6188], ["Si", 0.3315, 0.6739, 0.6197], ["Si", 0.3332, 0.1736, 0.6191], ["Si", 0.4982, 0.5055, 0.6185], ["Si", 0.6637, 0.8355, 0.6205], ["Si", 0.4997, 0.0012, 0.6179], ["Si", 0.6647, 0.3358, 0.6203], ["Si", 0.8308, 0.6715, 0.6192], ["Si", 0.8342, 0.1738, 0.6183], ["C", 0.1644, 0.6695, 0.6045], ["C", 0.3323, 0.0038, 0.6057], ["C", 0.1657, 0.1707, 0.6047], ["C", 0.3322, 0.5052, 0.6049], ["C", 0.4997, 0.8357, 0.6044], ["C", 0.5, 0.3385, 0.605], ["C", 0.6658, 0.671, 0.6049], ["C", 0.8318, 0.0034, 0.6056], ["C", 0.6659, 0.1702, 0.6047], ["C", 0.8313, 0.504, 0.6056], ["C", 0.9987, 0.8368, 0.6052], ["C", 0.9986, 0.3374, 0.6039], ["Si", 0.1663, 0.6669, 0.5621], ["Si", 0.333, 0.0005, 0.5624], ["Si", 0.1665, 0.1674, 0.5621], ["Si", 0.3331, 0.501, 0.5623], ["Si", 0.5001, 0.8334, 0.5621], ["Si", 0.5001, 0.3343, 0.5623], ["Si", 0.6664, 0.6674, 0.5622], ["Si", 0.8328, 0.0004, 0.5624], ["Si", 0.6667, 0.1674, 0.5621], ["Si", 0.8328, 0.5006, 0.5625], ["Si", 0.9997, 0.8336, 0.5622], ["Si", 0.9998, 0.334, 0.5617], ["C", 0.1667, 0.5, 0.548], ["C", 0.3333, 0.8333, 0.548], ["C", 0.1667, 1.0, 0.548], ["C", 0.3333, 0.3333, 0.548], ["C", 0.5, 0.6667, 0.548], ["C", 0.5, 0.1667, 0.548], ["C", 0.6667, 0.5, 0.548], ["C", 0.8333, 0.8333, 0.548], ["C", 0.6667, 1.0, 0.548], ["C", 0.8333, 0.3333, 0.548], ["C", 0.0, 0.6667, 0.548], ["C", 0.0, 0.1667, 0.548], ["Si", 0.1667, 0.5, 0.5052], ["Si", 0.3333, 0.8333, 0.5052], ["Si", 0.1667, 1.0, 0.5052], ["Si", 0.3333, 0.3333, 0.5052], ["Si", 0.5, 0.6667, 0.5052], ["Si", 0.5, 0.1667, 0.5052], ["Si", 0.6667, 0.5, 0.5052], ["Si", 0.8333, 0.8333, 0.5052], ["Si", 0.6667, 1.0, 0.5052], ["Si", 0.8333, 0.3333, 0.5052], ["Si", 0.0, 0.6667, 0.5052], ["Si", 0.0, 0.1667, 0.5052], ["C", 0.1667, 0.6667, 0.491], ["C", 0.3333, 0.0, 0.491], ["C", 0.1667, 0.1667, 0.491], ["C", 0.3333, 0.5, 0.491], ["C", 0.5, 0.8333, 0.491], ["C", 0.5, 0.3333, 0.491], ["C", 0.6667, 0.6667, 0.491], ["C", 0.8333, 0.0, 0.491], ["C", 0.6667, 0.1667, 0.491], ["C", 0.8333, 0.5, 0.491], ["C", 0.0, 0.8333, 0.491], ["C", 0.0, 0.3333, 0.491], ["Si", 0.1667, 0.6667, 0.4483], ["Si", 0.3333, 0.0, 0.4483], ["Si", 0.1667, 0.1667, 0.4483], ["Si", 0.3333, 0.5, 0.4483], ["Si", 0.5, 0.8333, 0.4483], ["Si", 0.5, 0.3333, 0.4483], ["Si", 0.6667, 0.6667, 0.4483], ["Si", 0.8333, 0.0, 0.4483], ["Si", 0.6667, 0.1667, 0.4483], ["Si", 0.8333, 0.5, 0.4483], ["Si", 0.0, 0.8333, 0.4483], ["Si", 0.0, 0.3333, 0.4483], ["C", 1.0, 0.5, 0.4343], ["C", 0.1667, 0.8333, 0.4343], ["C", 0.0, 0.0, 0.4343], ["C", 0.1667, 0.3333, 0.4343], ["C", 0.3333, 0.6667, 0.4343], ["C", 0.3333, 0.1667, 0.4343], ["C", 0.5, 0.5, 0.4343], ["C", 0.6667, 0.8333, 0.4343], ["C", 0.5, 1.0, 0.4343], ["C", 0.6667, 0.3333, 0.4343], ["C", 0.8333, 0.6667, 0.4343], ["C", 0.8333, 0.1667, 0.4343], ["Si", 1.0, 0.5, 0.3915], ["Si", 0.1667, 0.8333, 0.3915], ["Si", 0.0, 0.0, 0.3915], ["Si", 0.1667, 0.3333, 0.3915], ["Si", 0.3333, 0.6667, 0.3915], ["Si", 0.3333, 0.1667, 0.3915], ["Si", 0.5, 0.5, 0.3915], ["Si", 0.6667, 0.8333, 0.3915], ["Si", 0.5, 1.0, 0.3915], ["Si", 0.6667, 0.3333, 0.3915], ["Si", 0.8333, 0.6667, 0.3915], ["Si", 0.8333, 0.1667, 0.3915], ["C", 0.1667, 0.6667, 0.3772], ["C", 0.3333, 0.0, 0.3772], ["C", 0.1667, 0.1667, 0.3772], ["C", 0.3333, 0.5, 0.3772], ["C", 0.5, 0.8333, 0.3772], ["C", 0.5, 0.3333, 0.3772], ["C", 0.6667, 0.6667, 0.3772], ["C", 0.8333, 0.0, 0.3772], ["C", 0.6667, 0.1667, 0.3772], ["C", 0.8333, 0.5, 0.3772], ["C", 0.0, 0.8333, 0.3772], ["C", 0.0, 0.3333, 0.3772], ["H", 0.1667, 0.6667, 0.3531], ["H", 0.3333, 0.0, 0.3531], ["H", 0.1667, 0.1667, 0.3531], ["H", 0.3333, 0.5, 0.3531], ["H", 0.5, 0.8333, 0.3531], ["H", 0.5, 0.3333, 0.3531], ["H", 0.6667, 0.6667, 0.3531], ["H", 0.8333, 0.0, 0.3531], ["H", 0.6667, 0.1667, 0.3531], ["H", 0.8333, 0.5, 0.3531], ["H", 0.0, 0.8333, 0.3531], ["H", 0.0, 0.3333, 0.3531], ["Si", 0.0034, 0.5012, 0.0006], ["Si", 0.1693, 0.8342, 0.0003], ["Si", 0.002, 0.9992, 0.9994], ["Si", 0.17, 0.3332, 0.0004], ["Si", 0.3351, 0.6642, 0.9992], ["Si", 0.337, 0.1679, 0.999], ["Si", 0.5, 0.5006, 0.9991], ["Si", 0.6701, 0.8338, 0.0006], ["Si", 0.5007, 0.9965, 0.999], ["Si", 0.6631, 0.3294, 0.9983], ["Si", 0.8341, 0.6647, 0.9998], ["Si", 0.8354, 0.1644, 0.0026], ["C", 0.1687, 0.6666, 0.0145], ["C", 0.3362, 0.0018, 0.0137], ["C", 0.1694, 0.166, 0.0135], ["C", 0.3341, 0.4987, 0.0145], ["C", 0.5017, 0.8317, 0.0139], ["C", 0.5009, 0.3337, 0.0136], ["C", 0.6685, 0.6662, 0.0138], ["C", 0.836, 0.9988, 0.015], ["C", 0.6671, 0.1656, 0.014], ["C", 0.8329, 0.497, 0.013], ["C", 0.0001, 0.8318, 0.0141], ["C", 0.0027, 0.3337, 0.0141], ["Si", 0.1672, 0.6668, 0.0569], ["Si", 0.3341, 0.0007, 0.0565], ["Si", 0.1676, 0.1666, 0.0566], ["Si", 0.3335, 0.4998, 0.0568], ["Si", 0.5001, 0.833, 0.0566], ["Si", 0.5, 0.3332, 0.0565], ["Si", 0.6669, 0.6665, 0.0567], ["Si", 0.8336, 0.9994, 0.0573], ["Si", 0.6661, 0.1665, 0.0567], ["Si", 0.833, 0.4995, 0.0565], ["Si", 0.9998, 0.833, 0.0567], ["Si", 0.0009, 0.3339, 0.0571], ["C", 0.1667, 0.5, 0.071], ["C", 0.3333, 0.8333, 0.071], ["C", 0.1667, 1.0, 0.071], ["C", 0.3333, 0.3333, 0.071], ["C", 0.5, 0.6667, 0.071], ["C", 0.5, 0.1667, 0.071], ["C", 0.6667, 0.5, 0.071], ["C", 0.8333, 0.8333, 0.071], ["C", 0.6667, 1.0, 0.071], ["C", 0.8333, 0.3333, 0.071], ["C", 0.0, 0.6667, 0.071], ["C", 0.0, 0.1667, 0.071], ["Si", 0.1667, 0.5, 0.1137], ["Si", 0.3333, 0.8333, 0.1137], ["Si", 0.1667, 1.0, 0.1137], ["Si", 0.3333, 0.3333, 0.1137], ["Si", 0.5, 0.6667, 0.1137], ["Si", 0.5, 0.1667, 0.1137], ["Si", 0.6667, 0.5, 0.1137], ["Si", 0.8333, 0.8333, 0.1137], ["Si", 0.6667, 1.0, 0.1137], ["Si", 0.8333, 0.3333, 0.1137], ["Si", 0.0, 0.6667, 0.1137], ["Si", 0.0, 0.1667, 0.1137], ["C", 0.1667, 0.6667, 0.128], ["C", 0.3333, 0.0, 0.128], ["C", 0.1667, 0.1667, 0.128], ["C", 0.3333, 0.5, 0.128], ["C", 0.5, 0.8333, 0.128], ["C", 0.5, 0.3333, 0.128], ["C", 0.6667, 0.6667, 0.128], ["C", 0.8333, 0.0, 0.128], ["C", 0.6667, 0.1667, 0.128], ["C", 0.8333, 0.5, 0.128], ["C", 0.0, 0.8333, 0.128], ["C", 0.0, 0.3333, 0.128], ["Si", 0.1667, 0.6667, 0.1706], ["Si", 0.3333, 0.0, 0.1706], ["Si", 0.1667, 0.1667, 0.1706], ["Si", 0.3333, 0.5, 0.1706], ["Si", 0.5, 0.8333, 0.1706], ["Si", 0.5, 0.3333, 0.1706], ["Si", 0.6667, 0.6667, 0.1706], ["Si", 0.8333, 0.0, 0.1706], ["Si", 0.6667, 0.1667, 0.1706], ["Si", 0.8333, 0.5, 0.1706], ["Si", 0.0, 0.8333, 0.1706], ["Si", 0.0, 0.3333, 0.1706], ["C", 1.0, 0.5, 0.1847], ["C", 0.1667, 0.8333, 0.1847], ["C", 0.0, 0.0, 0.1847], ["C", 0.1667, 0.3333, 0.1847], ["C", 0.3333, 0.6667, 0.1847], ["C", 0.3333, 0.1667, 0.1847], ["C", 0.5, 0.5, 0.1847], ["C", 0.6667, 0.8333, 0.1847], ["C", 0.5, 1.0, 0.1847], ["C", 0.6667, 0.3333, 0.1847], ["C", 0.8333, 0.6667, 0.1847], ["C", 0.8333, 0.1667, 0.1847], ["Si", 1.0, 0.5, 0.2275], ["Si", 0.1667, 0.8333, 0.2275], ["Si", 0.0, 0.0, 0.2275], ["Si", 0.1667, 0.3333, 0.2275], ["Si", 0.3333, 0.6667, 0.2275], ["Si", 0.3333, 0.1667, 0.2275], ["Si", 0.5, 0.5, 0.2275], ["Si", 0.6667, 0.8333, 0.2275], ["Si", 0.5, 1.0, 0.2275], ["Si", 0.6667, 0.3333, 0.2275], ["Si", 0.8333, 0.6667, 0.2275], ["Si", 0.8333, 0.1667, 0.2275], ["C", 0.1667, 0.6667, 0.2417], ["C", 0.3333, 0.0, 0.2417], ["C", 0.1667, 0.1667, 0.2417], ["C", 0.3333, 0.5, 0.2417], ["C", 0.5, 0.8333, 0.2417], ["C", 0.5, 0.3333, 0.2417], ["C", 0.6667, 0.6667, 0.2417], ["C", 0.8333, 0.0, 0.2417], ["C", 0.6667, 0.1667, 0.2417], ["C", 0.8333, 0.5, 0.2417], ["C", 0.0, 0.8333, 0.2417], ["C", 0.0, 0.3333, 0.2417], ["H", 0.1667, 0.6667, 0.2659], ["H", 0.3333, 0.0, 0.2659], ["H", 0.1667, 0.1667, 0.2659], ["H", 0.3333, 0.5, 0.2659], ["H", 0.5, 0.8333, 0.2659], ["H", 0.5, 0.3333, 0.2659], ["H", 0.6667, 0.6667, 0.2659], ["H", 0.8333, 0.0, 0.2659], ["H", 0.6667, 0.1667, 0.2659], ["H", 0.8333, 0.5, 0.2659], ["H", 0.0, 0.8333, 0.2659], ["H", 0.0, 0.3333, 0.2659], ["Al", 0.7107, 0.954, 0.7794], ["Sc", 0.4922, 0.0902, 0.7873], ["O", 0.9515, 0.4131, 0.8225], ["N", 0.2552, 0.7953, 0.7937], ["O", 0.4994, 0.5154, 0.6564], ["N", 0.9986, 0.0005, 0.9608], ["O", 0.4136, 0.1193, 0.8837], ["N", 0.6483, 0.5307, 0.7078], ["O", 0.1699, 0.3334, 0.9623], ["O", 0.7776, 0.0717, 0.811], ["N", 0.6509, 0.3151, 0.9589], ["Al", 0.4831, 0.824, 0.9349], ["O", 0.2957, 0.0892, 0.8122], ["Sc", 0.9952, 0.0281, 0.7412], ["N", 0.0144, 0.6662, 0.7058], ["N", 0.3321, 0.6593, 0.9607], ["Sc", 0.0249, 0.353, 0.9338], ["O", 0.8398, 0.1872, 0.6562], ["O", 0.8666, 0.8798, 0.7114], ["O", 0.8444, 0.8528, 0.9111], ["O", 0.8043, 0.5591, 0.8001], ["O", 0.8171, 0.0183, 0.8646], ["Al", 0.0119, 0.5144, 0.7268], ["O", 0.3373, 0.3636, 0.7099], ["O", 0.9673, 0.1517, 0.9139], ["Sc", 0.486, 0.6323, 0.8093], ["O", 0.3452, 0.3464, 0.9151], ["Al", 0.5033, 0.3595, 0.938], ["Sc", 0.7349, 0.1726, 0.7413], ["N", 0.186, 0.4849, 0.9062], ["Sc", 0.0045, 0.8342, 0.6868], ["Sc", 0.3164, 0.5148, 0.6817], ["Al", 0.1997, 0.9321, 0.7865], ["O", 0.9977, 0.4985, 0.656], ["O", 0.4983, 0.1613, 0.7055], ["Sc", 0.2763, 0.4483, 0.8649], ["O", 0.527, 0.8184, 0.8329], ["O", 0.0737, 0.9956, 0.8562], ["Al", 0.1729, 0.6892, 0.6806], ["Sc", 0.1804, 0.6636, 0.8824], ["N", 0.6596, 0.3268, 0.6588], ["N", 0.5099, 0.996, 0.9601], ["O", 0.2242, 0.8411, 0.8557], ["O", 0.0129, 0.5061, 0.9625], ["O", 0.8034, 0.742, 0.8501], ["O", 0.1672, 0.0182, 0.7092], ["Al", 0.3477, 0.8148, 0.8314], ["O", 0.1458, 0.5113, 0.7027], ["O", 0.0008, 0.0052, 0.6564], ["N", 0.3295, 0.6921, 0.6581], ["O", 0.6808, 0.0024, 0.92], ["Sc", 0.8532, 0.7641, 0.8048], ["N", 0.154, 0.3424, 0.657], ["Al", 0.1344, 0.0924, 0.8201], ["Sc", 0.1689, 0.168, 0.933], ["Sc", 0.8231, 0.0075, 0.6835], ["Sc", 0.4784, 0.5311, 0.742], ["O", 0.5092, 0.9983, 0.6553], ["N", 0.6741, 0.2857, 0.778], ["Sc", 0.3768, 0.7974, 0.7538], ["Sc", 0.0069, 0.8279, 0.9369], ["O", 0.4993, 0.6884, 0.7059], ["O", 0.4997, 0.0298, 0.8315], ["O", 0.6001, 0.3469, 0.8379], ["Al", 0.9973, 0.34, 0.6796], ["O", 0.3218, 0.0093, 0.7555], ["Sc", 0.8188, 0.4808, 0.9311], ["N", 0.1722, 0.8332, 0.962], ["O", 0.339, 0.8454, 0.7063], ["N", 0.0342, 0.9538, 0.7872], ["N", 0.3654, 0.6118, 0.7711], ["N", 0.0095, 0.4812, 0.765], ["O", 0.1538, 0.8234, 0.6562], ["O", 0.8519, 0.0775, 0.7553], ["O", 0.5173, 0.4731, 0.7834], ["O", 0.5005, 0.6794, 0.9153], ["Al", 0.5496, 0.1807, 0.8564], ["O", 0.8242, 0.6777, 0.6572], ["Al", 0.8015, 0.1318, 0.8943], ["Sc", 0.1707, 0.186, 0.682], ["O", 0.6841, 0.8428, 0.9628], ["Al", 0.6241, 0.1558, 0.6776], ["Al", 0.2302, 0.991, 0.8729], ["O", 0.1642, 0.9921, 0.9105], ["Al", 0.8896, 0.9027, 0.8723], ["N", 0.6569, 0.8303, 0.6596], ["Al", 0.4925, 0.8397, 0.6806], ["Al", 0.839, 0.9932, 0.9407], ["Al", 0.654, 0.997, 0.8413], ["Al", 0.3306, 0.0096, 0.7161], ["O", 0.8347, 0.1575, 0.9648], ["N", 0.4971, 0.5028, 0.9608], ["N", 0.5677, 0.978, 0.7636], ["Sc", 0.6607, 0.665, 0.9332], ["O", 0.0023, 0.1818, 0.7045], ["O", 0.019, 0.6476, 0.9141], ["Sc", 0.4981, 0.3424, 0.687], ["N", 0.3234, 0.8113, 0.9129], ["Sc", 0.9342, 0.2343, 0.833], ["Sc", 0.6493, 0.5293, 0.8641], ["Sc", 0.8137, 0.5089, 0.686], ["Al", 0.8633, 0.4307, 0.7899], ["Al", 0.6212, 0.4056, 0.7982], ["O", 0.6945, 0.7844, 0.7875], ["O", 0.8613, 0.3515, 0.7074], ["Al", 0.6402, 0.6675, 0.6823], ["O", 0.8322, 0.658, 0.9615], ["N", 0.6567, 0.4904, 0.9089], ["Sc", 0.3418, 0.9886, 0.9333], ["N", 0.2612, 0.6038, 0.8419], ["O", 0.3429, 0.1768, 0.9602], ["O", 0.1301, 0.2526, 0.8311], ["O", 0.3324, 0.188, 0.6561], ["O", 0.6627, 0.0391, 0.7013], ["Al", 0.348, 0.5166, 0.935], ["Sc", 0.1715, 0.564, 0.7965], ["Al", 0.6803, 0.1576, 0.9464], ["O", 0.7124, 0.1688, 0.8638], ["O", 0.8162, 0.2873, 0.9164], ["O", 0.4744, 0.517, 0.8486], ["Al", 0.182, 0.6819, 0.9428]]}, "structure_after_r2scan": {"lattice_angstrom": [[9.228, 5.328, 0.0], [-9.228, 5.328, 0.0], [0.0, 0.0, 44.274]], "sites_fractional": [["Si", 0.9987, 0.5008, 0.6185], ["Si", 0.1643, 0.8325, 0.6189], ["Si", 0.9996, 0.0023, 0.6188], ["Si", 0.1637, 0.336, 0.619], ["Si", 0.3312, 0.6717, 0.6196], ["Si", 0.3325, 0.171, 0.619], ["Si", 0.498, 0.5028, 0.6183], ["Si", 0.663, 0.8329, 0.6206], ["Si", 0.4996, 0.9991, 0.618], ["Si", 0.6644, 0.3328, 0.6204], ["Si", 0.8304, 0.6689, 0.6192], ["Si", 0.8337, 0.1713, 0.6184], ["C", 0.1641, 0.6674, 0.6044], ["C", 0.3321, 0.0016, 0.6059], ["C", 0.1652, 0.1683, 0.6048], ["C", 0.332, 0.503, 0.6051], ["C", 0.4994, 0.834, 0.6044], ["C", 0.4997, 0.3361, 0.6051], ["C", 0.6655, 0.6686, 0.605], ["C", 0.8316, 0.0014, 0.6059], ["C", 0.6656, 0.1677, 0.6047], ["C", 0.8314, 0.5018, 0.6058], ["C", 0.9983, 0.8347, 0.6053], ["C", 0.9981, 0.3353, 0.604], ["Si", 0.1663, 0.6666, 0.5621], ["Si", 0.333, 0.0001, 0.5625], ["Si", 0.1664, 0.167, 0.5622], ["Si", 0.333, 0.5006, 0.5624], ["Si", 0.5001, 0.8331, 0.5622], ["Si", 0.5001, 0.3339, 0.5623], ["Si", 0.6664, 0.6671, 0.5623], ["Si", 0.8327, 0.0001, 0.5625], ["Si", 0.6666, 0.167, 0.5621], ["Si", 0.8327, 0.5002, 0.5626], ["Si", 0.9996, 0.8333, 0.5623], ["Si", 0.9997, 0.3336, 0.5618], ["C", 0.1667, 0.5, 0.548], ["C", 0.3333, 0.8333, 0.548], ["C", 0.1667, 1.0, 0.548], ["C", 0.3333, 0.3333, 0.548], ["C", 0.5, 0.6667, 0.548], ["C", 0.5, 0.1667, 0.548], ["C", 0.6667, 0.5, 0.548], ["C", 0.8333, 0.8333, 0.548], ["C", 0.6667, 1.0, 0.548], ["C", 0.8333, 0.3333, 0.548], ["C", 0.0, 0.6667, 0.548], ["C", 0.0, 0.1667, 0.548], ["Si", 0.1667, 0.5, 0.5052], ["Si", 0.3333, 0.8333, 0.5052], ["Si", 0.1667, 1.0, 0.5052], ["Si", 0.3333, 0.3333, 0.5052], ["Si", 0.5, 0.6667, 0.5052], ["Si", 0.5, 0.1667, 0.5052], ["Si", 0.6667, 0.5, 0.5052], ["Si", 0.8333, 0.8333, 0.5052], ["Si", 0.6667, 1.0, 0.5052], ["Si", 0.8333, 0.3333, 0.5052], ["Si", 0.0, 0.6667, 0.5052], ["Si", 0.0, 0.1667, 0.5052], ["C", 0.1667, 0.6667, 0.491], ["C", 0.3333, 0.0, 0.491], ["C", 0.1667, 0.1667, 0.491], ["C", 0.3333, 0.5, 0.491], ["C", 0.5, 0.8333, 0.491], ["C", 0.5, 0.3333, 0.491], ["C", 0.6667, 0.6667, 0.491], ["C", 0.8333, 0.0, 0.491], ["C", 0.6667, 0.1667, 0.491], ["C", 0.8333, 0.5, 0.491], ["C", 0.0, 0.8333, 0.491], ["C", 0.0, 0.3333, 0.491], ["Si", 0.1667, 0.6667, 0.4483], ["Si", 0.3333, 0.0, 0.4483], ["Si", 0.1667, 0.1667, 0.4483], ["Si", 0.3333, 0.5, 0.4483], ["Si", 0.5, 0.8333, 0.4483], ["Si", 0.5, 0.3333, 0.4483], ["Si", 0.6667, 0.6667, 0.4483], ["Si", 0.8333, 0.0, 0.4483], ["Si", 0.6667, 0.1667, 0.4483], ["Si", 0.8333, 0.5, 0.4483], ["Si", 0.0, 0.8333, 0.4483], ["Si", 0.0, 0.3333, 0.4483], ["C", 1.0, 0.5, 0.4343], ["C", 0.1667, 0.8333, 0.4343], ["C", 0.0, 0.0, 0.4343], ["C", 0.1667, 0.3333, 0.4343], ["C", 0.3333, 0.6667, 0.4343], ["C", 0.3333, 0.1667, 0.4343], ["C", 0.5, 0.5, 0.4343], ["C", 0.6667, 0.8333, 0.4343], ["C", 0.5, 1.0, 0.4343], ["C", 0.6667, 0.3333, 0.4343], ["C", 0.8333, 0.6667, 0.4343], ["C", 0.8333, 0.1667, 0.4343], ["Si", 1.0, 0.5, 0.3915], ["Si", 0.1667, 0.8333, 0.3915], ["Si", 0.0, 0.0, 0.3915], ["Si", 0.1667, 0.3333, 0.3915], ["Si", 0.3333, 0.6667, 0.3915], ["Si", 0.3333, 0.1667, 0.3915], ["Si", 0.5, 0.5, 0.3915], ["Si", 0.6667, 0.8333, 0.3915], ["Si", 0.5, 1.0, 0.3915], ["Si", 0.6667, 0.3333, 0.3915], ["Si", 0.8333, 0.6667, 0.3915], ["Si", 0.8333, 0.1667, 0.3915], ["C", 0.1667, 0.6667, 0.3772], ["C", 0.3333, 0.0, 0.3772], ["C", 0.1667, 0.1667, 0.3772], ["C", 0.3333, 0.5, 0.3772], ["C", 0.5, 0.8333, 0.3772], ["C", 0.5, 0.3333, 0.3772], ["C", 0.6667, 0.6667, 0.3772], ["C", 0.8333, 0.0, 0.3772], ["C", 0.6667, 0.1667, 0.3772], ["C", 0.8333, 0.5, 0.3772], ["C", 0.0, 0.8333, 0.3772], ["C", 0.0, 0.3333, 0.3772], ["H", 0.1667, 0.6667, 0.3531], ["H", 0.3333, 0.0, 0.3531], ["H", 0.1667, 0.1667, 0.3531], ["H", 0.3333, 0.5, 0.3531], ["H", 0.5, 0.8333, 0.3531], ["H", 0.5, 0.3333, 0.3531], ["H", 0.6667, 0.6667, 0.3531], ["H", 0.8333, 0.0, 0.3531], ["H", 0.6667, 0.1667, 0.3531], ["H", 0.8333, 0.5, 0.3531], ["H", 0.0, 0.8333, 0.3531], ["H", 0.0, 0.3333, 0.3531], ["Si", 0.0028, 0.4999, 0.0007], ["Si", 0.1687, 0.8327, 0.0001], ["Si", 0.0013, 0.9979, 0.9992], ["Si", 0.1697, 0.3321, 0.0003], ["Si", 0.3343, 0.6626, 0.9994], ["Si", 0.3365, 0.1669, 0.9991], ["Si", 0.4993, 0.4989, 0.9991], ["Si", 0.6695, 0.8324, 0.0006], ["Si", 0.5005, 0.9952, 0.9989], ["Si", 0.6625, 0.3276, 0.9982], ["Si", 0.8335, 0.6632, 0.9998], ["Si", 0.8349, 0.163, 0.0025], ["C", 0.1682, 0.6653, 0.0145], ["C", 0.3359, 0.0007, 0.0136], ["C", 0.1689, 0.165, 0.0134], ["C", 0.3336, 0.4974, 0.0145], ["C", 0.5013, 0.8303, 0.0139], ["C", 0.5006, 0.3325, 0.0137], ["C", 0.6681, 0.665, 0.0138], ["C", 0.8353, 0.9978, 0.015], ["C", 0.667, 0.1644, 0.014], ["C", 0.8325, 0.4959, 0.013], ["C", 0.9997, 0.8306, 0.0139], ["C", 0.0022, 0.3323, 0.0141], ["Si", 0.167, 0.6665, 0.0568], ["Si", 0.334, 0.0005, 0.0565], ["Si", 0.1675, 0.1664, 0.0565], ["Si", 0.3334, 0.4995, 0.0568], ["Si", 0.5001, 0.8328, 0.0566], ["Si", 0.4999, 0.333, 0.0564], ["Si", 0.6668, 0.6663, 0.0566], ["Si", 0.8335, 0.9991, 0.0572], ["Si", 0.666, 0.1662, 0.0567], ["Si", 0.8328, 0.4992, 0.0564], ["Si", 0.9996, 0.8327, 0.0566], ["Si", 0.0008, 0.3336, 0.057], ["C", 0.1667, 0.5, 0.071], ["C", 0.3333, 0.8333, 0.071], ["C", 0.1667, 1.0, 0.071], ["C", 0.3333, 0.3333, 0.071], ["C", 0.5, 0.6667, 0.071], ["C", 0.5, 0.1667, 0.071], ["C", 0.6667, 0.5, 0.071], ["C", 0.8333, 0.8333, 0.071], ["C", 0.6667, 1.0, 0.071], ["C", 0.8333, 0.3333, 0.071], ["C", 0.0, 0.6667, 0.071], ["C", 0.0, 0.1667, 0.071], ["Si", 0.1667, 0.5, 0.1137], ["Si", 0.3333, 0.8333, 0.1137], ["Si", 0.1667, 1.0, 0.1137], ["Si", 0.3333, 0.3333, 0.1137], ["Si", 0.5, 0.6667, 0.1137], ["Si", 0.5, 0.1667, 0.1137], ["Si", 0.6667, 0.5, 0.1137], ["Si", 0.8333, 0.8333, 0.1137], ["Si", 0.6667, 1.0, 0.1137], ["Si", 0.8333, 0.3333, 0.1137], ["Si", 0.0, 0.6667, 0.1137], ["Si", 0.0, 0.1667, 0.1137], ["C", 0.1667, 0.6667, 0.128], ["C", 0.3333, 0.0, 0.128], ["C", 0.1667, 0.1667, 0.128], ["C", 0.3333, 0.5, 0.128], ["C", 0.5, 0.8333, 0.128], ["C", 0.5, 0.3333, 0.128], ["C", 0.6667, 0.6667, 0.128], ["C", 0.8333, 0.0, 0.128], ["C", 0.6667, 0.1667, 0.128], ["C", 0.8333, 0.5, 0.128], ["C", 0.0, 0.8333, 0.128], ["C", 0.0, 0.3333, 0.128], ["Si", 0.1667, 0.6667, 0.1706], ["Si", 0.3333, 0.0, 0.1706], ["Si", 0.1667, 0.1667, 0.1706], ["Si", 0.3333, 0.5, 0.1706], ["Si", 0.5, 0.8333, 0.1706], ["Si", 0.5, 0.3333, 0.1706], ["Si", 0.6667, 0.6667, 0.1706], ["Si", 0.8333, 0.0, 0.1706], ["Si", 0.6667, 0.1667, 0.1706], ["Si", 0.8333, 0.5, 0.1706], ["Si", 0.0, 0.8333, 0.1706], ["Si", 0.0, 0.3333, 0.1706], ["C", 1.0, 0.5, 0.1847], ["C", 0.1667, 0.8333, 0.1847], ["C", 0.0, 0.0, 0.1847], ["C", 0.1667, 0.3333, 0.1847], ["C", 0.3333, 0.6667, 0.1847], ["C", 0.3333, 0.1667, 0.1847], ["C", 0.5, 0.5, 0.1847], ["C", 0.6667, 0.8333, 0.1847], ["C", 0.5, 1.0, 0.1847], ["C", 0.6667, 0.3333, 0.1847], ["C", 0.8333, 0.6667, 0.1847], ["C", 0.8333, 0.1667, 0.1847], ["Si", 1.0, 0.5, 0.2275], ["Si", 0.1667, 0.8333, 0.2275], ["Si", 0.0, 0.0, 0.2275], ["Si", 0.1667, 0.3333, 0.2275], ["Si", 0.3333, 0.6667, 0.2275], ["Si", 0.3333, 0.1667, 0.2275], ["Si", 0.5, 0.5, 0.2275], ["Si", 0.6667, 0.8333, 0.2275], ["Si", 0.5, 1.0, 0.2275], ["Si", 0.6667, 0.3333, 0.2275], ["Si", 0.8333, 0.6667, 0.2275], ["Si", 0.8333, 0.1667, 0.2275], ["C", 0.1667, 0.6667, 0.2417], ["C", 0.3333, 0.0, 0.2417], ["C", 0.1667, 0.1667, 0.2417], ["C", 0.3333, 0.5, 0.2417], ["C", 0.5, 0.8333, 0.2417], ["C", 0.5, 0.3333, 0.2417], ["C", 0.6667, 0.6667, 0.2417], ["C", 0.8333, 0.0, 0.2417], ["C", 0.6667, 0.1667, 0.2417], ["C", 0.8333, 0.5, 0.2417], ["C", 0.0, 0.8333, 0.2417], ["C", 0.0, 0.3333, 0.2417], ["H", 0.1667, 0.6667, 0.2659], ["H", 0.3333, 0.0, 0.2659], ["H", 0.1667, 0.1667, 0.2659], ["H", 0.3333, 0.5, 0.2659], ["H", 0.5, 0.8333, 0.2659], ["H", 0.5, 0.3333, 0.2659], ["H", 0.6667, 0.6667, 0.2659], ["H", 0.8333, 0.0, 0.2659], ["H", 0.6667, 0.1667, 0.2659], ["H", 0.8333, 0.5, 0.2659], ["H", 0.0, 0.8333, 0.2659], ["H", 0.0, 0.3333, 0.2659], ["Al", 0.7122, 0.9454, 0.7796], ["Sc", 0.4933, 0.0826, 0.7873], ["O", 0.9532, 0.4035, 0.823], ["N", 0.257, 0.7866, 0.7935], ["O", 0.4989, 0.5112, 0.6563], ["N", 0.9975, 0.998, 0.9606], ["O", 0.4126, 0.1129, 0.8834], ["N", 0.6482, 0.5258, 0.7074], ["O", 0.1699, 0.3317, 0.9623], ["O", 0.778, 0.0633, 0.8109], ["N", 0.6495, 0.3116, 0.9589], ["Al", 0.4813, 0.8197, 0.9353], ["O", 0.2976, 0.0805, 0.8119], ["Sc", 0.9963, 0.0187, 0.7414], ["N", 0.0148, 0.6616, 0.7061], ["N", 0.3307, 0.6568, 0.961], ["Sc", 0.0235, 0.3496, 0.9339], ["O", 0.8393, 0.1836, 0.6564], ["O", 0.866, 0.8733, 0.7113], ["O", 0.8439, 0.849, 0.911], ["O", 0.8048, 0.5499, 0.8011], ["O", 0.8196, 0.0141, 0.8645], ["Al", 0.0128, 0.5091, 0.7272], ["O", 0.3364, 0.3575, 0.7097], ["O", 0.9675, 0.1493, 0.9138], ["Sc", 0.4891, 0.6257, 0.8092], ["O", 0.3438, 0.3435, 0.9149], ["Al", 0.5011, 0.3562, 0.938], ["Sc", 0.7403, 0.168, 0.742], ["N", 0.1862, 0.4825, 0.9066], ["Sc", 0.0044, 0.8296, 0.6866], ["Sc", 0.3172, 0.5111, 0.6817], ["Al", 0.2008, 0.923, 0.7864], ["O", 0.001, 0.4979, 0.6561], ["O", 0.4969, 0.1563, 0.7053], ["Sc", 0.2813, 0.4448, 0.8657], ["O", 0.5285, 0.8115, 0.8327], ["O", 0.0735, 0.9863, 0.8558], ["Al", 0.169, 0.6803, 0.6798], ["Sc", 0.1806, 0.6583, 0.8825], ["N", 0.6606, 0.3228, 0.659], ["N", 0.5101, 0.9929, 0.9601], ["O", 0.2275, 0.835, 0.8557], ["O", 0.012, 0.5037, 0.9625], ["O", 0.8039, 0.7356, 0.8501], ["O", 0.1674, 0.0125, 0.7094], ["Al", 0.3493, 0.8068, 0.8312], ["O", 0.1457, 0.506, 0.7029], ["O", 0.0005, 0.0019, 0.6566], ["N", 0.3286, 0.6874, 0.6581], ["O", 0.6812, 0.9992, 0.9201], ["Sc", 0.8559, 0.7567, 0.8049], ["N", 0.1534, 0.338, 0.6573], ["Al", 0.1373, 0.0848, 0.8199], ["Sc", 0.1674, 0.1639, 0.9327], ["Sc", 0.823, 0.0032, 0.6837], ["Sc", 0.4776, 0.5232, 0.7418], ["O", 0.5112, 0.9957, 0.6554], ["N", 0.676, 0.2772, 0.778], ["Sc", 0.3775, 0.7911, 0.7534], ["Sc", 0.0059, 0.8238, 0.9368], ["O", 0.4985, 0.6827, 0.7061], ["O", 0.5007, 0.022, 0.8314], ["O", 0.5986, 0.3379, 0.8376], ["Al", 0.9973, 0.3348, 0.6798], ["O", 0.3225, 0.9995, 0.7553], ["Sc", 0.8178, 0.4771, 0.931], ["N", 0.1711, 0.8303, 0.9619], ["O", 0.3404, 0.8412, 0.7061], ["N", 0.0356, 0.9459, 0.787], ["N", 0.3663, 0.6045, 0.771], ["N", 0.0086, 0.4686, 0.7652], ["O", 0.1522, 0.8176, 0.6561], ["O", 0.8537, 0.0679, 0.7554], ["O", 0.519, 0.466, 0.783], ["O", 0.4985, 0.6764, 0.9155], ["Al", 0.5486, 0.1727, 0.8561], ["O", 0.8235, 0.6736, 0.6574], ["Al", 0.8008, 0.1274, 0.8942], ["Sc", 0.1703, 0.1814, 0.6825], ["O", 0.6833, 0.8398, 0.9627], ["Al", 0.626, 0.1522, 0.6779], ["Al", 0.23, 0.9834, 0.8729], ["O", 0.164, 0.9881, 0.9105], ["Al", 0.8894, 0.8963, 0.872], ["N", 0.655, 0.8255, 0.6598], ["Al", 0.4911, 0.8355, 0.6804], ["Al", 0.8377, 0.9905, 0.9407], ["Al", 0.6545, 0.9903, 0.8413], ["Al", 0.331, 0.0036, 0.716], ["O", 0.8343, 0.1552, 0.9648], ["N", 0.4954, 0.4996, 0.9608], ["N", 0.5697, 0.9707, 0.7635], ["Sc", 0.6595, 0.6626, 0.933], ["O", 0.001, 0.177, 0.7046], ["O", 0.0184, 0.6437, 0.914], ["Sc", 0.4973, 0.3363, 0.6865], ["N", 0.3219, 0.8079, 0.9131], ["Sc", 0.9368, 0.2235, 0.8328], ["Sc", 0.6522, 0.5224, 0.8636], ["Sc", 0.8135, 0.5041, 0.6861], ["Al", 0.8643, 0.4217, 0.7907], ["Al", 0.6217, 0.3976, 0.798], ["O", 0.6961, 0.7763, 0.7879], ["O", 0.8622, 0.3466, 0.7073], ["Al", 0.6396, 0.6628, 0.6819], ["O", 0.8309, 0.6557, 0.9615], ["N", 0.6555, 0.4865, 0.9088], ["Sc", 0.342, 0.9856, 0.9334], ["N", 0.2627, 0.5967, 0.8421], ["O", 0.3417, 0.1749, 0.9603], ["O", 0.1335, 0.2448, 0.8309], ["O", 0.3311, 0.1854, 0.656], ["O", 0.6641, 0.0364, 0.7018], ["Al", 0.3469, 0.5134, 0.9356], ["Sc", 0.1731, 0.5557, 0.7965], ["Al", 0.6801, 0.1547, 0.9462], ["O", 0.7111, 0.1618, 0.8637], ["O", 0.815, 0.2838, 0.9163], ["O", 0.4777, 0.5123, 0.8485], ["Al", 0.1803, 0.6777, 0.943]]}, "definitions": "The barrier for holes is the channel's valence edge less the insulator's, and that for electrons is the insulator's conduction edge less the channel's. By our own rule, the glass's valence edge passes over one filled level for every 20 anions, which in oxides usually puts it 0.2 to 0.7 eV under the highest, and with nitrogen can put it further. Its conduction edge passes over up to as many empty levels that are spread over fewer than ten atoms.", "run_times": ["r²SCAN and HSE06 on the channel's crystal (8 atoms): 8 s on 16 vCPUs (Intel Xeon).", "melt, quench and vibrations of the glass with PET-MAD, 6 runs (120 atoms): 1,239 to 2,184 s each on 4 vCPUs (AMD EPYC, Intel Xeon).", "r²SCAN relaxation of the glass in the DFT code, 6 runs (120 atoms): 134 to 387 s each on 16 vCPUs (AMD EPYC).", "levels of the glass in the DFT code, once with HSE06 and twice with dielectric-dependent PBE0, 6 runs (120 atoms): 192 to 407 s each on 16 vCPUs (AMD EPYC).", "melt and quench of the insulator on the channel with PET-MAD, 10 runs (289 atoms): 749 to 1,303 s each on 16 vCPUs (AMD EPYC, Intel Xeon).", "r²SCAN relaxation of the stack in the DFT code, 10 runs (385 atoms): 165 to 836 s each on 16 vCPUs (AMD EPYC, Intel Xeon)."]}